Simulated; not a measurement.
{"formula": "CaAu", "space_group": "Cmcm", "property": "plasma frequency and Fermi velocity", "method": {"name": "r²SCAN", "program": "The DFT code and BoltzTraP2 26.3.1", "known_error": "In our tests on 28 metals, its plasma frequencies missed the measured ones by 13% in the median and were mostly too high, most of all in the magnets Fe and FeSn, at 1.7 and 2.6 times the measured."}, "notes": ["BoltzTraP2 interpolated the bands from 342 irreducible k-points. The sums over the Fermi surface are at 300 K, without spin–orbit coupling. The plasma frequency is Drude's, unscreened. All electrons are taken to have one mean free path λ, which isn't calculated. Correlations that make electrons heavier are left out."], "values": {"plasma_frequency_eV": 4.8, "rms_fermi_velocity_1e5_m_per_s": 5.84, "resistivity_times_mean_free_path_1e-16_ohm_m2": 14.3, "lowest_plasma_frequency_eV": 3.92, "highest_plasma_frequency_eV": 5.85, "resistivity_times_mean_free_path_along_best_axis_1e-16_ohm_m2": 10.4, "resistivity_times_mean_free_path_along_worst_axis_1e-16_ohm_m2": 20.0}, "structure": {"cell": {"a": 3.99, "b": 11.037, "c": 4.58}, "sites": [["Ca", "4c", 0, 0.14, 0.25], ["Au", "4c", 0, 0.4197, 0.25]], "relaxed_in": "r²SCAN", "starting_structure": "a calculated one from the Materials Project"}, "ground_state": {"method": "r²SCAN", "program": "dft", "energy_above_hull_meV_per_atom": 0, "magnetic_order": "none"}, "notes_on_the_results": {"notes": ["The plasma frequency is 5.85 eV along c, 4.41 along b and 3.92 along a, with a root mean square of 4.80.", "The resistivity times λ is 10.4 × 10⁻¹⁶ Ω m² along c, 15.7 along b and 20.0 along a, with a harmonic mean of 14.3."]}, "run_times": {"this_property": ["r²SCAN single point with band energies, 3 runs (4 atoms, 480 k-points): from 7 s (bands at 136 k-points) to 11 s (bands at 342 k-points) on 4 vCPUs (AMD EPYC), summing to 28 s.", "BoltzTraP2, band interpolation and Boltzmann transport, 2 runs (4 atoms, 4 bands): 5 s (136 irreducible k-points) and 5 s (342 irreducible k-points) on 4 vCPUs (AMD EPYC).", "Together these used 2.5 vCPU-minutes."]}}